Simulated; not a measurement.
{"formula": "MoO3", "space_group": "Pnma", "property": "electric field gradients and quadrupole couplings", "method": {"name": "r²SCAN+rVV10", "program": "dft", "known_error": "In our tests on 74 crystals, 83 quadrupole couplings of various elements lay typically 10% from the measured ones, and within 25% four times in five, though small ones can be far off."}, "notes": ["The gradients are for atoms at rest. Vzz is the tensor's principal value of largest size. A coupling is the size of eQVzz/h, for the isotope's tabulated quadrupole moment Q (Stone, IAEA, INDC(NDS)-0833, 2021). A site's number counts its element's sites in the structure's order.", "The remaining notes are on the crystal's structure and ground state.", "A real form can lie above another if it is made at high pressure or temperature. DFT can also misrank two forms, as r²SCAN puts rutile above anatase, and hcp Co above bcc.", "The gap in r²SCAN+rVV10 is typically 20 to 30% too narrow, by our tests."], "caution": "The crystal's structure or ground state is in some doubt; see the notes after the results.", "structure": {"cell": {"a": 13.766, "b": 3.677, "c": 3.907}, "sites": [["Mo", "4c", 0.105, 0.25, 0.0779], ["O", "4c", 0.0889, 0.25, 0.5205], ["O", "4c", 0.2256, 0.25, 0.0345], ["O", "4c", 0.4338, 0.25, 0.4999]], "relaxed_in": "r²SCAN+rVV10", "starting_structure": "a measured one from the Crystallography Open Database"}, "values": {"sites": {"Mo": {"Vzz_1e21_V_per_m2": 5.86, "asymmetry": 0.45, "isotope": "95Mo", "quadrupole_coupling_size_MHz": 3.12, "highest_NQR_line_MHz": 0.901}, "O1": {"Vzz_1e21_V_per_m2": -4.67, "asymmetry": 0.19, "Vzz_axis": "along a", "isotope": "17O", "quadrupole_coupling_size_MHz": 2.89, "highest_NQR_line_MHz": 0.86}, "O2": {"Vzz_1e21_V_per_m2": 4.1, "asymmetry": 0.36, "Vzz_axis": "along b", "isotope": "17O", "quadrupole_coupling_size_MHz": 2.54, "highest_NQR_line_MHz": 0.743}, "O3": {"Vzz_1e21_V_per_m2": 6.65, "asymmetry": 0.57, "Vzz_axis": "along b", "isotope": "17O", "quadrupole_coupling_size_MHz": 4.12, "highest_NQR_line_MHz": 1.17}}}, "ground_state": {"method": "r²SCAN+rVV10", "program": "dft", "energy_above_hull_meV_per_atom": 24, "magnetic_order": "none"}, "notes_on_the_results": {"notes": ["By Löwdin's projections, O1's p orbital along the axis of Vzz holds 1.66 electrons, and the two across it 1.54 each on average; O2's p orbital along the axis of Vzz holds 1.45 electrons, and the two across it 1.53 each on average; O3's p orbital along the axis of Vzz holds 1.53 electrons, and the two across it 1.70 each on average. These counts move charge from anions to cations, so they compare only between sites with like neighbours, and to about 0.03 electron. So small an imbalance says little about the gradient.", "The remaining notes are on the crystal's structure and ground state.", "The crystal lies 24 meV per atom above another structure of this formula, in space group P2_1/c."]}, "run_times": {"this_property": ["r²SCAN+rVV10 single point with electric field gradients (16 atoms, 196 k-points): 9 s on 4 vCPUs (AMD EPYC).", "r²SCAN+rVV10 single point (16 atoms, 196 k-points): 45 s on 4 vCPUs (Intel Xeon).", "Together these used 3.6 vCPU-minutes."]}}